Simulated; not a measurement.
{"formula": "IrPt", "space_group": "R-3m", "property": "plasma frequency and Fermi velocity", "method": {"name": "r²SCAN", "program": "The DFT code and BoltzTraP2 26.3.1", "known_error": "In our tests on 28 metals, its plasma frequencies missed the measured ones by 13% in the median and were mostly too high, most of all in the magnets Fe and FeSn, at 1.7 and 2.6 times the measured."}, "notes": ["BoltzTraP2 interpolated the bands from 1064 irreducible k-points. The sums over the Fermi surface are at 300 K, without spin–orbit coupling. The plasma frequency is Drude's, unscreened. All electrons are taken to have one mean free path λ, which isn't calculated. Correlations that make electrons heavier are left out."], "caution": "The crystal's structure or ground state is in some doubt; see the notes after the results.", "structure": {"cell": {"a": 2.752, "c": 26.999}, "sites": [["Ir", "6c", 0, 0, 0.1273], ["Pt", "6c", 0, 0, 0.3768]], "relaxed_in": "r²SCAN", "starting_structure": "a calculated one from the Alexandria database"}, "values": {"plasma_frequency_eV": 7.8, "rms_fermi_velocity_1e5_m_per_s": 5.24, "resistivity_times_mean_free_path_1e-16_ohm_m2": 4.66, "lowest_plasma_frequency_eV": 6.81, "highest_plasma_frequency_eV": 8.25, "resistivity_times_mean_free_path_along_best_axis_1e-16_ohm_m2": 4.16, "resistivity_times_mean_free_path_along_worst_axis_1e-16_ohm_m2": 6.14}, "ground_state": {"method": "r²SCAN", "program": "dft", "energy_above_hull_meV_per_atom": 25, "magnetic_order": "none"}, "notes_on_the_results": {"notes": ["The plasma frequency is 8.25 eV in the ab plane and 6.81 along c, with a root mean square of 7.80.", "The resistivity times λ is 4.16 × 10⁻¹⁶ Ω m² in the ab plane and 6.14 along c, with a harmonic mean of 4.66.", "The remaining notes are on the crystal's structure and ground state.", "Learned potentials relaxed some other structures of this formula and put them higher, and DFT didn't calculate them, so one may still be lower."]}, "run_times": {"this_property": ["r²SCAN single point with band energies, 4 runs (4 atoms, 784 k-points): from 8 s (bands at 140 k-points) to 13 s (bands at 320 k-points) on 4 vCPUs (AMD EPYC), summing to 45 s.", "r²SCAN single point with band energies (4 atoms, 784 k-points, bands at 1,064 k-points): 8 s on 16 vCPUs (AMD EPYC).", "BoltzTraP2, band interpolation and Boltzmann transport, 3 runs (4 atoms, 10 bands): from 18 s (1,064 irreducible k-points) to 22 s (140 irreducible k-points) on 4 vCPUs, summing to 61 s.", "Together these used 9.2 vCPU-minutes."]}}